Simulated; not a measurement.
{"formula": "BaMnO2Se", "space_group": "Cmcm", "property": "electronic permittivity and Born charges", "method": {"name": "HSE06 perturbation theory, with the ions held, on the structure from r²SCAN, in its magnetic order and averaged over that order's domains", "program": "dft", "known_error": "In our tests of HSE06 on 15 magnetic insulators, beside four in which it gave no value or didn't finish, the electronic permittivity was typically 6% from the measured one, and no crystal's mean error was much over 10%, except in two compounds of Eu, whose values were 20 and 51% too high."}, "notes": ["The indices and the reflectance, at normal incidence, hold well below the gap and above the vibrations, and the polarisability is by Clausius and Mossotti's relation. A single permittivity is a mean over directions, and the single index and the reflectance follow from the mean electronic permittivity. The principal indices are listed lowest first, and the birefringence is their spread.", "Tensors have x along a and y in the plane of a and b, and a Born tensor is that of the atom at its site's listed position, with a row for each direction of the field.", "The structure's stability wasn't tested in HSE06.", "The remaining notes are on the crystal's structure and ground state.", "r²SCAN can choose the wrong magnetic order, or give one to a crystal that really has none."], "caution": "Some of these results are doubtful; see the notes after them.", "structure": {"cell": {"a": 6.229, "b": 12.213, "c": 5.433}, "sites": [["Ba", "4c", 0, 0.1302, 0.25], ["Mn", "4c", 0, 0.5194, 0.25], ["O", "8e", 0.2977, 0, 0], ["Se", "4c", 0, 0.7141, 0.25]], "relaxed_in": "r²SCAN", "starting_structure": "a calculated one from the Alexandria database"}, "values": {"electronic_permittivity": 4.67, "refractive_index": 2.16, "principal_refractive_indices": [2.058, 2.172, 2.249], "birefringence": 0.191, "reflectance_below_the_gap": 0.135, "electronic_polarisability_Å3_per_formula_unit": 13.6, "electronic_permittivity_tensor": [[4.24, 0, 0], [0, 4.72, 0], [0, 0, 5.06]], "born_charges_e": [{"site": "Ba", "mean": 2.8, "tensor": [[3.51, 0, 0], [0, 2.56, 0], [0, 0, 2.32]]}, {"site": "Mn", "mean": 2.82, "tensor": [[1.96, 0, 0], [0, 0.92, 0], [0, 0, 5.58]]}, {"site": "O", "mean": -2.24, "tensor": [[-2.09, 0, 0], [0, -1.2, -0.9], [0, -0.97, -3.43]]}, {"site": "Se", "mean": -1.13, "tensor": [[-1.29, 0, 0], [0, -1.08, 0], [0, 0, -1.04]]}]}, "ground_state": {"method": "r²SCAN", "program": "dft", "energy_above_hull_meV_per_atom": 99, "magnetic_order": "antiferromagnetic"}, "notes_on_the_results": {"notes": ["Where the gap without exact exchange is narrow or closed, as it is here, HSE06's electronic permittivity can be far off.", "The remaining notes are on the crystal's structure and ground state.", "The crystal's relaxation moved far from the starting structure.", "Without a U, the gap in r²SCAN of a compound with moments on an open d shell can be several times too narrow."]}, "run_times": {"this_property": ["HSE06 single point (20 atoms, 24 k-points, spin-polarised): 30 s on 16 vCPUs (AMD EPYC).", "HSE06 DFPT permittivity and Born charges with their ground state (20 atoms, 24 k-points, spin-polarised): 74 min on 32 vCPUs (Intel Xeon).", "Together these used 40 vCPU-hours."]}}